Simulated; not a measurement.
{"formula": "U6Mn", "space_group": "I4/mcm", "property": "relaxed structure and formation energy", "method": {"name": "r²SCAN", "program": "dft", "known_error": "On compounds of Pa to Cm in our tests, with or without rVV10, it missed over 50 measured formation enthalpies by 0.07 to 0.08 eV per atom and 147 volumes by 2.2% on average."}, "notes": ["A learned potential took the relaxation's first steps, and DFT finished it. No distortion of lower symmetry was looked for, except any that an order of spins or orbitals brings, so the crystal may be unstable against one.", "The values with spin–orbit coupling rest on a further run, with no atom moved and the spins started along c. All the others leave it out. With Pa to Cm we haven't tested the coupling's effect on the formation energy, which can differ much between functionals.", "The hull is built from a list of measured and predicted phases of these elements, in the same method. Most of those were relaxed by a learned potential and then loosely by DFT, which in a few left the potential's cell as it was.", "In our tests the cohesive energies of 22 transition metals missed by 0.4 eV per atom on average, and a compound carries its elements' errors in proportion.", "In our tests the cohesive energies of Th to Cm missed by up to 1 eV per atom.", "The states at the Fermi level are averaged over about 0.1 eV.", "A label such as U1 counts that element's sites, in the structure's order.", "Our list of phases has no other structure of this formula, so none was compared.", "A partly filled 5f shell has several states in r²SCAN, and a calculation can end in one that is up to 0.1 eV per atom above the lowest, with another gap and another ranking of the magnetic orders. In our tests, r²SCAN's volumes for metals with moments on uranium ran from 4% too small to 7% too large.", "The moments on uranium are the spins alone, without the orbital moment, which opposes the spin and is usually as large or larger. The real moments on uranium, and their order, may be quite different, and in many such metals they vanish.", "Uranium has no stable isotope, so this crystal is radioactive.", "DFT can miss strong correlation in the 5f bands of uranium, so the real states at the Fermi level may be quite different.", "r²SCAN can give a metal moments that are too large, or that the real one lacks, and can choose the wrong order."], "caution": "Some of these results are doubtful; see the notes after them.", "values": {"formation_energy_eV_per_atom": 0.094, "energy_above_hull_meV_per_atom": 126, "cohesive_energy_eV_per_atom": 5.05, "band_gap_eV": 0.0, "states_at_fermi_level_per_eV_per_atom": 1.88, "unenhanced_sommerfeld_coefficient_mJ_per_K2_per_mol_of_atoms": 4.43, "density_g_per_cm3": 17.97, "volume_Å3_per_atom": 19.58, "magnetic_order": "ferrimagnetic", "kind_of_order_is_decided_in_this_method": false, "net_moment_μB_per_formula_unit": 1.93, "formation_energy_with_spin_orbit_eV_per_atom": 0.061, "band_gap_with_spin_orbit_eV": 0.0, "states_at_fermi_level_with_spin_orbit_per_eV_per_atom": 1.92, "dimensions_of_bonding": 3, "is_polar": false, "nearest_neighbours_Å": {"U–U": 2.6, "Mn–Mn": 2.67}, "neighbours": {"U1": "13 U (3 at 2.61 to 2.71 and 10 at 3.24 to 3.41 Å)", "U2": "11 U (2 at 2.60 to 2.71 and 9 at 3.19 to 3.46 Å) and 2 Mn at 2.78 Å", "Mn": "2 Mn at 2.67 Å and 8 U at 2.78 Å"}, "lowest_mixture_of_other_formulas": [{"formula": "U", "share_of_atoms": 0.714}, {"formula": "UMn", "space_group": "Fd-3m", "share_of_atoms": 0.286, "formation_energy_eV_per_atom": -0.112, "structure_is_from": "Alexandria"}], "energy_above_that_mixture_meV_per_atom": 126}, "measured": ["The measured superconducting critical temperature is 2.31 K (quoted by Aoki et al., arXiv:1606.04706, 2016).", "Measured: Sommerfeld coefficient 14.1 mJ/(K²·mol of atoms).", "Measured: band gap 0 eV (D2_c, a metal, no gap).", "Measured: density 17.8 g/cm³."], "structure": {"cell": {"a": 10.138, "c": 5.335}, "sites": [["U", "8h", 0.091, 0.591, 0], ["U", "16k", 0.0983, 0.2201, 0], ["Mn", "4a", 0, 0, 0.25]], "relaxed_in": "r²SCAN", "before_relaxation": {"source": "a calculated one from the Materials Project", "space_group": "I4/mcm", "cell": {"a": 10.128, "c": 5.301}, "sites": [["U", "8h", 0.0931, 0.5931, 0], ["U", "16k", 0.0979, 0.2187, 0], ["Mn", "4a", 0, 0, 0.25]]}}, "notes_on_the_results": {"notes": ["The formation energy is relative to α-U and antiferromagnetic δ-Mn (lower in r²SCAN than its usual form).", "The relaxed crystal is itself among the listed phases, one from the Materials Project, and the Materials Project or the COD lists a sample in its space group.", "The magnetic order is undecided, since the lowest states are too close to rank with confidence."]}, "run_times": {"relaxation_and_ground_state": ["r²SCAN single point, 13 runs: from 46 s (14 atoms, 160 k-points, light settings) to 16 min (28 atoms, 80 k-points, spin-polarised, light settings) on 4 vCPUs, summing to 78 min.", "r²SCAN single point, 3 runs (28 atoms, spin-polarised): from 22 s (160 k-points) to 8.3 min (96 k-points, light settings) on one H100 GPU, summing to 13 min.", "r²SCAN single point, 6 runs (spin-polarised, light settings): from 39 s (14 atoms, 192 k-points) to 5.7 min (28 atoms, 80 k-points) on 16 vCPUs, summing to 16 min.", "r²SCAN relaxation, 6 runs (spin-polarised): from 3.8 min (14 atoms, 160 k-points, 9 steps) to 11 min (28 atoms, 72 k-points, 9 steps) on 16 vCPUs, summing to 41 min.", "r²SCAN single point with band energies (14 atoms, 320 k-points, bands at 84 k-points, spin-polarised): 2.8 min on 4 vCPUs (AMD EPYC 9R05).", "r²SCAN single point with density of states (14 atoms, 81 k-points, 648-point k-mesh for the density of states, spin-polarised): 8.3 min on 4 vCPUs (AMD EPYC 7R43).", "r²SCAN+SOC single point with density of states (14 atoms, 81 k-points, 648-point k-mesh for the density of states): 37 s on one H100 GPU.", "Together these used 21 vCPU-hours and 13 min of an H100."]}}